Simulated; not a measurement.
{"formula": "Ti4CuGaC2", "space_group": "P-6m2", "property": "optical response and colour of a metal", "method": {"name": "r²SCAN", "program": "dft", "known_error": "In our tests on 21 metals, its reflectance near 633 nm missed the measured one by 4 percentage points in the median, but by 19 to 28 in copper, TiN and AuAl₂, and in an earlier test by 38 in VN."}, "notes": ["The spectrum is that of independent particles, without local fields or spin–orbit coupling. The free electrons' damping isn't calculated, but taken as 0.1 eV. The transitions between bands are smeared by 0.1 eV, and their lifetimes, which would smooth peaks and dips, are left out.", "A reflectance is a flat surface's at normal incidence, and the colour is that of its mirror reflection in daylight. They and ε are means over polarisations. The film is free-standing and has that mean ε, and the sunlight is AM1.5G. The sphere is far smaller than the wavelength, and a value for a range is a mean over photon energy. The dip is the lowest clear local minimum from 390 to 750 nm, and its place is only rough.", "These are the figures of the magnetic order that is given, and can change much with that order. The plasma energy and colour can be far off if the moments are false.", "The lowest plasmon is taken as the first energy at which ε₁ rises through zero with an ε₂ under 2, or under 5 if that zero is sharp. The strongest peak of energy loss can lie far higher. Over 8 eV ε₁ often grazes zero, so the plasmon can be many eV wide, and another zero could have counted. Its energy hasn't been tested against measurement."], "caution": "The crystal's structure or ground state is in some doubt; see the notes after the results.", "values": {"unscreened_plasma_energy_of_free_electrons_eV": 3.43, "least_unscreened_plasma_energy_over_polarisations_eV": 2.13, "polarisation_of_plasmon_and_onset": "across c", "lowest_plasmon_eV": 15.81, "interband_onset_eV": null, "reflectance_percent": {"450 nm": 46, "550 nm": 46, "633 nm": 43, "650 nm": 44}, "permittivity_at_633_nm": {"ε1": 5.3, "ε2": 14}, "dip_in_reflectance": {"wavelength_nm": 630, "reflectance_percent": 43}, "interband_ε2": {"0.5 eV": 52, "0.75 eV": 44, "1 eV": 31, "1.25 eV": 23, "1.5 eV": 19, "2 eV": 14, "3 eV": 15, "5 eV": 11}, "colour_CIELAB": {"L*": 73, "a*": -2, "b*": -1, "C*": 2}, "sunlight_absorbed_by_an_opaque_piece_percent": 47, "daylight_through_a_10_nm_film_percent": 28, "width_of_hyperbolic_range_eV": 0.0, "absorption_of_a_small_sphere_in_water_um2_per_um3": {"400 to 700 nm": 13, "700 to 1350 nm": 6.6}, "mean_interband_ε2_from_800_to_2500_nm": 33}, "structure": {"cell": {"a": 3.041, "c": 13.25}, "sites": [["Ti", "2g", 0, 0, 0.3339], ["Ti", "2h", "1/3", "2/3", 0.1579], ["Cu", "1a", 0, 0, 0], ["Ga", "1d", "1/3", "2/3", 0.5], ["C", "2i", "2/3", "1/3", 0.2473]], "relaxed_in": "r²SCAN", "starting_structure": "a calculated one from the Open Quantum Materials Database"}, "ground_state": {"method": "r²SCAN", "program": "dft", "energy_above_hull_meV_per_atom": 87, "magnetic_order": "ferromagnetic", "kind_of_order_is_decided_in_this_method": false}, "notes_on_the_results": {"notes": ["The free electrons' plasma energy is 3.43 eV (3.9 across c and 2.1 along c). The plasmon is given for light polarised across c, where the crystal conducts best. That polarisation's ε₁ first rises through zero at 1.71 eV, but with an ε₂ of 16 that is too damped to count as a plasmon. The lowest zero that is sharp, or has little loss, is the plasmon at 15.81 eV.", "Up to 8 eV, the mean ε₂ of the transitions between bands has a local peak of 14 at 4.3 eV. For light polarised across c, the ε₂ of the transitions between bands is already over 1 at 0.3 eV, the lowest energy that is looked at, so no onset is given. A clear window, in which it stays under 1 just above the plasmon, is looked for only where the plasmon lies under 5 eV.", "At 633 nm, depending on the polarisation, it reflects 44% across c and 41% along c, a contrast of 3 points.", "Between 0.5 and 5 eV, a small sphere of it in water absorbs with its most prominent peak at 3.76 eV, where its cross-section for each volume is 32 μm² per μm³ and ε is −0.25 + 11i for the polarisation that absorbs most. By 5 eV that cross-section has risen further, to 46. The sphere's plasmon needs ε₁ near −3.5 and a small ε₂.", "From 4.25 eV to 5.18 eV, ε₁ is negative for one polarisation and positive for another, and that is the widest of several such stretches. But to count as hyperbolic it has to be larger in size than ε₂ in both, and no such range is 0.05 eV wide. Within that stretch it comes nearest at 4.61 eV, where ε is −2.4 + 10i across c and 3.1 + 13i along c.", "The remaining notes are on the crystal's structure and ground state.", "The magnetic order is undecided, since a rougher run with opposed spins, which are slight within the atomic spheres, ended near or below parallel spins and wasn't followed up. DFT often gives a metal weak moments that the real one lacks, so this one's may not be real."]}, "run_times": {"this_property": ["r²SCAN single point with independent-particle optics (8 atoms, 1,024 k-points, 100 bands, k·p interpolation between the k-points, spin-polarised): 3.0 min on 4 vCPUs (AMD EPYC)."]}}